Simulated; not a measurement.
{"formula": "KCeInSe3", "space_group": "P2_1/m", "property": "Bader charges", "method": {"name": "r²SCAN+rVV10, with Bader's analysis of the density", "program": "our DFT code", "known_error": "In our tests on over 100 crystals, our DFT code's and VASP's mean charges of an element differed by 0.01 e in the median, and by about 0.3 e at most, in perchlorates, where our DFT code's match a calculation with all the electrons."}, "notes": ["Sites are numbered by element in the order of the structure's list, and are given only where an element's atoms differ by 0.05 e or more.", "A Bader charge is not an oxidation state: in a salt it's usually smaller, and in an alloy it also counts how the atoms share the space.", "Our own script averages the atoms' charges, and gives any maximum of the density on a bond between two like atoms of a non-metal or metalloid to those atoms.", "Electrons between the atoms, as in an electride, count as an atom's unless the density has a maximum there.", "The remaining notes are on the crystal's structure and ground state.", "r²SCAN leaves the 4f electron of trivalent Ce at the Fermi level, which can make an insulator a metal. A partly filled 4f shell has several states in r²SCAN, and a calculation can end in one that is up to 0.1 eV per atom above the lowest.", "r²SCAN+rVV10 can give a metal moments that are too large, or that the real one lacks, and can choose the wrong order."], "caution": "The crystal's structure or ground state is in some doubt; see the notes after the results.", "values": {"mean_charges_e": {"K": 0.82, "Ce": 1.82, "In": 0.61, "Se": -1.09}, "charges_of_unlike_sites_e": {"Se1": -1.15, "Se2": -1.19, "Se3": -0.91}, "mean_basin_volumes_Å3": {"K": 22.4, "Ce": 20.4, "In": 24.6, "Se": 38.9}}, "structure": {"cell": {"a": 9.269, "b": 4.114, "c": 9.781, "beta": 99.48}, "sites": [["K", "2e", 0.166, 0.25, 0.2027], ["Ce", "2e", 0.6406, 0.25, 0.164], ["In", "2e", 0.1226, 0.25, 0.5579], ["Se", "2e", 0.1284, 0.25, 0.835], ["Se", "2e", 0.5814, 0.25, 0.8595], ["Se", "2e", 0.6864, 0.25, 0.4655]], "relaxed_in": "r²SCAN+rVV10", "starting_structure": "a calculated one from the Alexandria database"}, "ground_state": {"method": "r²SCAN+rVV10", "program": "our DFT code", "energy_above_hull_meV_per_atom": 103, "magnetic_order": "ferromagnetic", "kind_of_order_is_decided_in_this_method": false}, "notes_on_the_results": {"notes": ["The remaining notes are on the crystal's structure and ground state.", "The magnetic order is undecided, since the lowest states are too close to rank with confidence."]}, "run_times": {"this_property": ["Our DFT code, r²SCAN+rVV10 single point with Bader charges (12 atoms, 240 k-points, spin-polarised): 2.8 min on 16 vCPUs (Intel Xeon)."]}}